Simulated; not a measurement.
{"molecule": "LaI3", "what": "The cross section and rate for the ionisation of lanthanum triiodide by electrons, with its polarisability, in the gas", "formula": "I3La", "about": "Each species is calculated as one molecule in vacuum, in its lowest form found. Molecules are chosen to fill series, and some have never been made.", "series": ["The ions of MI3, in the gas", "The ions of LaX3, in the gas", "The ions of LaCl₃₋ₙIₙ, in the gas", "The ions of LaIₙ, in the gas", "The ions of LaI₃₋ₙ(OH)ₙ, in the gas"], "method": {"structure": "The lowest form found of the neutral, a singlet, from starts that the learned potential OrbMol-v2 proposed. It was relaxed in ωB97X-D3(BJ), in PySCF.", "cross_section": "The binary-encounter-Bethe (BEB) model of Kim and Rudd (Phys. Rev. A 50, 3954), a formula with no fitted constant, on the binding and kinetic energies of Hartree–Fock orbitals from PySCF 2.15.1. Those are in def2-TZVP. The level with the largest share (54%) of the orbital that ωB97X-D3(BJ)'s ion lacks is moved to ωB97M-V's vertical ionisation energy, as is any that lies above that, and the others keep Hartree–Fock's energies, which are often too deep. The rates depend strongly on those levels, so they're rougher than the peak. It's the total over all the ions that a collision gives, but leaves out excitation followed by autoionisation. Orbitals of like energies are listed together. Atoms beyond Ne have that basis uncontracted, and SBKJC core potentials, after Huo and Kim (Chem. Phys. Lett. 319, 576). Ionisation from those cores is left out.", "on_G₀W₀'s_levels": "The same sum, on ωB97X-D3(BJ)'s orbitals in that basis, with their binding energies from PySCF's G₀W₀ (density-fitted, by analytic continuation), and with no level moved. Each estimates a band of the photoelectron spectrum, without spin–orbit coupling, though beyond about 20 eV a real band often breaks up into satellites. Levels that DFT puts deeper than 40 eV only keep DFT's energies, and are marked so. A level's make-up is Löwdin's, in the free atoms' orbitals.", "dipole_and_polarisability": "ωB97M-V without its VV10 term, in PySCF, with all electrons in x2c-TZVPPall and diffuse functions. The polarisability is the electronic part alone, from the dipole in small static fields."}, "checks_against_measurements": ["On 1 measured peak cross section of a transition metal's compound, BEB on Hartree–Fock's levels is off by 0.30 Å² (2.0%), but that is too few to judge. BEB on G₀W₀'s levels is off by 9.7%.", "The rates, and the cross sections away from the peak, aren't checked.", "On 23 measured first photoelectron bands of transition metals' compounds (mostly closed shells), G₀W₀ is off by a mean of 0.25 eV (2.6%) and at most 0.7 eV, which passes the limit of 5% that was set beforehand. Their deeper levels aren't checked.", "On 16 measured polarisabilities (of hydrides, halides, three metallocenes and OsO4), ωB97M-V is off by a mean of 0.31 Å³ (3.6%), which passes the limit of 6% that was set beforehand, as do its trends. It had no case like this one, so this counts as unchecked."], "vertical_ionisation_energy_eV": {"ωB97M-V": 9.59, "PBE0-D3(BJ)": 9.08, "r²SCAN-D4": 8.88, "B2GP-PLYP-D3(BJ)": 9.46, "CCSD(T)": 9.53}, "Hartree–Fock_orbitals_[binding_eV,kinetic_eV,electrons]": [[10.1, 12.9, 2, "moved to the ionisation energy"], [10.3, 13.2, 6], [10.5, 12.3, 4], [11.1, 14.2, 4], [11.5, 13.9, 2], [23.5, 12.3, 4], [23.9, 10.3, 2], [30.1, 23.0, 6], [50.7, 17.1, 2]], "BEB_cross_section_Å²": {"10 eV": 0.0934, "12 eV": 2.42, "15 eV": 6.95, "20 eV": 12.3, "30 eV": 17.7, "50 eV": 20.6, "70 eV": 20.2, "100 eV": 18.4, "200 eV": 13.3, "500 eV": 7.32, "1000 eV": 4.31}, "its_peak": {"eV": 54, "Å²": 20.6}, "BEB_rate_coefficient_for_Maxwellian_electrons_m³_per_s": {"kT = 2 eV": {"value": 1.1e-15, "with_the_methods'_highest_and_lowest_ionisation_energies": [1.1e-15, 1.3e-15]}, "kT = 3 eV": {"value": 8.2e-15, "with_the_methods'_highest_and_lowest_ionisation_energies": [8.2e-15, 8.9e-15]}, "kT = 5 eV": {"value": 4.6e-14, "with_the_methods'_highest_and_lowest_ionisation_energies": [4.6e-14, 4.8e-14]}, "kT = 10 eV": {"value": 1.9e-13, "with_the_methods'_highest_and_lowest_ionisation_energies": [1.9e-13, 2e-13]}}, "on_G₀W₀'s_levels": {"G₀W₀_levels_[binding_eV,kinetic_eV,electrons,make-up]": [[9.8, 13.7, 6, "98% I 5p"], [9.9, 12.6, 2, "99% I 5p"], [10.1, 12.5, 4, "86% I 5p"], [10.6, 14.3, 4, "78% I 5p"], [10.9, 14.1, 2, "84% I 5p"], [20.2, 12.2, 4, "89% I 5s"], [20.5, 10.5, 2, "86% I 5s"], [27.2, 23.2, 6, "95% La 5p"], [45.8, 17.3, 2, "98% La 5s", "DFT's"]], "BEB_cross_section_Å²": {"10 eV": 0.159, "12 eV": 3.33, "15 eV": 8.16, "20 eV": 13.7, "30 eV": 19.6, "50 eV": 22.6, "70 eV": 22.0, "100 eV": 20.0, "200 eV": 14.4, "500 eV": 7.85, "1000 eV": 4.62}, "its_peak": {"eV": 52, "Å²": 22.6}, "BEB_rate_coefficient_for_Maxwellian_electrons_m³_per_s": {"kT = 2 eV": 1.4e-15, "kT = 3 eV": 9.9e-15, "kT = 5 eV": 5.3e-14, "kT = 10 eV": 2.2e-13}, "agreement": "Its first level, at 9.69 eV, is 1% below ωB97M-V's vertical ionisation energy without its spin–orbit shift. Its peak is 10% above that on Hartree–Fock's levels, and its rate at kT = 3 eV is 20% above theirs."}, "in_ωB97M-V": {"dipole_moment_D": 0.69, "mean_polarisability_Å³": 23.4}, "atoms_in_ωB97X-D3(BJ)_Å": "La 0.000 0.000 0.000; I 1.484 -1.698 -1.830; I 0.150 2.888 -0.270; I -1.338 -1.174 2.295", "run_times": ["ωB97X-D3(BJ) relaxations of a neutral species, with its vibrations, and its single points in four functionals and with spin–orbit coupling, and its ions at that structure, its Hartree–Fock orbitals and its dipole in small fields, in PySCF (4 atoms): 760 s on 8 vCPUs (Intel Xeon).", "ωB97X-D3(BJ) single points of a neutral and its cation, with the neutral's Hartree–Fock orbitals and G0W0 levels, in PySCF (4 atoms): 95 s on 8 vCPUs (AMD EPYC)."]}